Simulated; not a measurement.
{"formula": "PbGe2Br6", "space_group": "C2/m", "property": "one free layer's structure and bands, and the energy to peel it off the crystal", "method": {"name": "r²SCAN+rVV10, with HSE06 for the gap that is marked so", "program": "dft", "known_error": "In our tests its exfoliation energies lay within the wide scatter of measurements for three crystals and 35% under the one measurement for a fourth, the gaps of 11 monolayers were on average a fifth narrower than tunnelling spectra give on a substrate (which itself narrows them), and the ionisation energies of three dichalcogenides were within 0.15 eV of the usual values on a substrate, so that with the narrow gaps their affinities came out 0.4 to 0.6 eV too large, while wide-gap BN's ionisation energy was 1.5 eV too small. Those tests were all without HSE06."}, "notes": ["Here k is in the reciprocal vectors of the layer's cell.", "The layer's other figures leave out spin–orbit coupling.", "The shortest contact between the crystal's layers is Br–Br.", "The layer was relaxed with about 14 Å of vacuum between its images, keeping its symmetry, and wasn't tested for distortions or unstable vibrations. Its cell is converged to about 0.3% by its stress, with any steps made between relaxations in fixed cells.", "The space group and the ground state are the bulk crystal's, as are the sizes of the errors in the later notes, though their warnings about the method hold for the layer too.", "The remaining notes are on the crystal's structure and ground state.", "Without spin–orbit coupling, the gap in r²SCAN+rVV10 of a halide of Tl or Pb is typically about 10% too narrow.", "With spin–orbit coupling a gap in r²SCAN+rVV10 is usually too narrow, so it needn't be nearer the real one than the gap without."], "caution": "Some of these results are doubtful; see the notes after them.", "structure": {"free_layer": {"layer_group_in_its_standard_setting": "c2/m11", "cell": {"a": 4.097, "b": 10.935, "gamma": 100.8}, "columns": ["element", "x", "y", "height_Å"], "atoms": [["Pb", 0.0, 0.0, 0.0], ["Ge", 0.3298, 0.6596, -0.006], ["Ge", 0.6702, 0.3404, 0.006], ["Br", 0.5641, 0.1283, -1.727], ["Br", 0.8802, 0.7603, -1.627], ["Br", 0.224, 0.448, -1.579], ["Br", 0.776, 0.552, 1.579], ["Br", 0.1198, 0.2397, 1.627], ["Br", 0.4359, 0.8717, 1.727]], "relaxed_in": "r²SCAN+rVV10"}, "bulk_crystal": {"cell": {"a": 17.258, "b": 4.107, "c": 8.079, "beta": 99.84}, "sites": [["Pb", "2a", 0, 0, 0], ["Ge", "4i", 0.3298, 0, 0.6581], ["Br", "4i", 0.1781, 0, 0.1057], ["Br", "4i", 0.168, 0, 0.5853], ["Br", "4i", 0.4986, 0, 0.7282]], "relaxed_in": "r²SCAN+rVV10", "starting_structure": "a calculated one from the Alexandria database"}}, "values": {"exfoliation_energy_meV_per_Å2": 11.5, "exfoliation_energy_meV_per_atom": 56, "exfoliation_energy_from_a_better_stacking_meV_per_Å2": 11.9, "layer_band_gap_eV": 2.7, "layer_gap_is_direct": false, "layer_least_direct_gap_eV": 3.02, "layer_valence_top_at": "a point near k = (0.23, −0.12)", "layer_conduction_bottom_at": "Γ", "layer_band_gap_hse06_eV": 3.19, "layer_band_gap_with_spin_orbit_eV": 2.54, "layer_ionisation_energy_eV": 6.82, "layer_electron_affinity_eV": 4.12, "layer_magnetic_order": "none", "layer_thickness_between_outermost_nuclei_Å": 3.45, "layer_strain_when_freed_percent": {"least": -0.3, "greatest": -0.2}, "layer_spacing_in_the_crystal_Å": 6.38, "shortest_contact_between_layers_Å": 3.7}, "ground_state": {"method": "r²SCAN+rVV10", "program": "dft", "energy_above_hull_meV_per_atom": 34, "magnetic_order": "none"}, "notes_on_the_results": {"notes": ["By an estimate from runs of rigid layers, the crystal would gain 0.4 meV/Å² by sliding its layers to another stacking.", "Where the edges lie is less sure than the gap, since other valleys may come close.", "In HSE06, by the DFT code, at the same positions and without spin–orbit coupling, the layer's gap is 3.19 eV, indirect by 0.34 eV. The crystal's gap in HSE06 is 2.99 eV.", "In the DFT code's r²SCAN+rVV10, the layer's gap is 2.54 eV with spin–orbit coupling and 2.70 eV without."]}, "run_times": {"this_property": ["r²SCAN+rVV10 single point, 6 runs (9 atoms): from 7 s (18 k-points, cell with vacuum) to 15 s (90 k-points) on 4 vCPUs, summing to 51 s.", "r²SCAN+rVV10 single point, 4 runs (9 atoms, 90 k-points): 3 to 9 s each on 16 vCPUs, summing to 22 s.", "r²SCAN+rVV10 relaxation in a fixed cell, 4 runs (9 atoms, 18 k-points, cell with vacuum): from 5 s to 34 s (both of those: 4 steps) on 16 vCPUs, summing to 54 s.", "r²SCAN+rVV10 single point with band energies, 4 runs (9 atoms, 18 k-points, cell with vacuum): from 5 s (bands at 37 k-points) to 11 s (bands at 30 k-points) on 16 vCPUs, summing to 28 s.", "r²SCAN+rVV10 single point with band energies, 2 runs (9 atoms, 18 k-points, bands at 15 k-points, cell with vacuum): 10 s each on 4 vCPUs (AMD EPYC).", "HSE06 single point with band energies (9 atoms, 12 k-points, bands at 3 k-points): 23 s on 32 vCPUs (Intel Xeon).", "HSE06 single point with band energies (9 atoms, 36 k-points, bands at 4 k-points): 21 s on 16 vCPUs (Intel Xeon).", "r²SCAN+rVV10+SOC single point with band energies, 2 runs (9 atoms, 10 k-points, cell with vacuum): 9 s (bands at 14 k-points) and 16 s (with a search for the band edges over many further k-points) on 16 vCPUs.", "Together these used 57 vCPU-minutes."]}}